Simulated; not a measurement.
{"molecule": "CpH", "what": "How cyclopentadiene ionises, takes up an electron and breaks into ions, in the gas", "formula": "C5H6", "smiles": "C1=CCC=C1", "about": "Each species is calculated as one molecule in vacuum, in its lowest form found. Molecules are chosen to fill series, and some have never been made.", "series": ["The ions of unsaturated hydrocarbons, in the gas", "Ions by the loss of H from unsaturated hydrocarbons, in the gas"], "method": {"program": "PySCF 2.15.1, with density fitting. Our own code converges most of its orbitals, by direct minimisation, moves the atoms, and does some of its sums in a faster order.", "structures": "Relaxed in ωB97X-D3(BJ) and def2-TZVP (def2-SVP on C and H past 12 atoms), with core potentials beyond Kr, and with diffuse s and p functions for an anion. Differences of its forces gave the harmonic vibrations. Hirshfeld's charges and spins rest on spherical, spin-restricted Hartree–Fock atoms in their ground configurations, with fractional fillings.", "search": "A neutral's shapes, conformers and spins were searched with the learned potential OrbMol-v2, and then with DFT. Each ion was relaxed in its likely spins, first in def2-SVP, from the neutral's structure, from forms that the potential proposed and, with up to 8 atoms, from stretched and bent ones. It's the lowest form that any start reached, even if its bonds changed. Other isomers weren't searched for, and may lie lower.", "energies": "Differences of single points on those structures, with all electrons and scalar relativity (X2C), in x2c-TZVPPall with diffuse s, p and d functions (on H, x2c-TZVPall with a diffuse s). Each electronic state is the lowest found in ωB97X-D3(BJ), and the other methods start from it. Open shells are unrestricted, and so is a singlet where that was found to lower it. The main method is ωB97M-V, whose VV10 term is added after convergence, and B2GP-PLYP is a double hybrid. Each species has the spin that is lowest in ωB97M-V, unless all three other functionals put another lower. PBE0, and r²SCAN more so, tend to spread a hole or an extra electron too widely, which makes such ions too stable. An anion counts only if it holds its electron, in ωB97M-V and at its own structure, since the energy of one that doesn't depends on the basis.", "CCSD(T)": "On BHandHLYP's determinant of the same state, in x2c-QZVPPall with diffuse s to f functions (on H, x2c-TZVPPall with diffuse s and p). The empty orbitals are cut to the natural ones with fillings over about 10⁻⁴, and MP2 adds the rest. The valence is correlated, with the outer core of groups 1 to 12 and the filled d shell of groups 13 and 14. It isn't extrapolated to a complete basis.", "shared_terms": "Every method's value includes the same spin–orbit shift, from two-component X2C with Boettger's screening, in a split-valence basis, with 30% exact and 70% non-collinear Slater exchange, whose spin part is scaled where a transition metal's spin would otherwise change. In tests that scaling itself lowered a state by up to 0.14 eV (2% of an ionisation energy), and which states had it isn't recorded. The shift can also miss much of a degenerate level's lowering, which matters most in small radicals of heavy metals. Adiabatic values and thresholds are for 0 K, with the same unscaled zero-point energies. Vertical ones have none. An affinity is positive where the anion lies below the neutral.", "neutrals_whose_search_was_refined_in_PBE0-D3(BJ)_in_dft": ["CpH", "Cp"]}, "checks_against_measurements": ["On 58 measured vertical ionisation energies of main-group molecules (all closed-shell, and mostly halides, hydrides and organics), ωB97M-V is off by a mean of 0.14 eV (1.3%), which passes the limit of 3% that was set beforehand, as do its trends. Its mean signed error is -0.7%, and its largest is 0.64 eV. Its differences between related molecules are 8% off, and 123 of the 123 that are clearly not zero have the right sign. The other methods' mean errors are PBE0-D3(BJ) 2.6% on 58, r²SCAN-D4 3.9% on 58, B2GP-PLYP-D3(BJ) 1.5% on 58, CCSD(T) 0.8% on 57.", "On 34 measured adiabatic ionisation energies of main-group molecules (mostly small hydrides, halides and alkyls, and none of Ga, In, Sn or Zn), ωB97M-V is off by a mean of 0.16 eV (1.6%), which passes the limit of 3% that was set beforehand, as do its trends. Its mean signed error is -1.5%, and its largest is 0.49 eV. Its differences between related molecules are 6% off, and 62 of the 63 that are clearly not zero have the right sign. The other methods' mean errors are PBE0-D3(BJ) 2.0% on 52, r²SCAN-D4 2.6% on 52, B2GP-PLYP-D3(BJ) 1.4% on 52, CCSD(T) 0.7% on 52. Cases that ωB97M-V was probably fitted to don't count for it.", "On 16 measured thresholds of dissociative ionisation (of halomethanes, three hydrides and three carbonyls), ωB97M-V is off by a mean of 0.25 eV (2.1%), which passes the limit of 3% that was set beforehand, as do its trends. Its mean signed error is -2.1%, and its largest is 0.86 eV. Its differences between related molecules are 8% off, and 20 of the 21 that are clearly not zero have the right sign. The other methods' mean errors are PBE0-D3(BJ) 0.8% on 16, r²SCAN-D4 2.1% on 16, B2GP-PLYP-D3(BJ) 4.0% on 16, CCSD(T) 1.0% on 14.", "Vertical affinities and the other thresholds have no check of their own."], "check_of_the_search": "120 of these molecules, of up to 25 atoms, were drawn at random and calculated again from other starts, with twice the search. Of 63 main-group ones, 59 kept their ionisation energies and adiabatic affinity within 0.05 eV (about 0.5% of an ionisation energy), and in 1 a value changed by over 0.2 eV or only one search found the ion. Of 57 with a transition metal, 54 kept their ionisation energies and adiabatic affinity within 0.05 eV (about 0.5% of an ionisation energy), and in none a value changed by over 0.2 eV or only one search found the ion.", "check_in_a_second_code": "Psi4 1.11 repeated ωB97M-V's single points for 56 small molecules drawn at random, from its own first guess and with no search for the electronic state. Of 99 adiabatic ionisation energies and affinities, 88 agree within 0.02 eV (about 0.2% of an ionisation energy, or 1% of an affinity), and 9 differ by over 0.1 eV. In 8 of those Psi4's total energies are the higher, as they would be if it stopped in a higher state. The median difference is 0.3 meV. ", "ionisation": {"vertical_ionisation_energy": {"eV": {"ωB97M-V": 8.51, "PBE0-D3(BJ)": 8.45, "r²SCAN-D4": 8.38, "B2GP-PLYP-D3(BJ)": 8.57, "CCSD(T)": 8.77}, "agreement": "They agree on its sign, and span 0.39 eV (5% of ωB97M-V's).", "of_which_eV": {"spin–orbit": 0.0}}, "adiabatic_ionisation_energy": {"eV": {"ωB97M-V": 8.29, "PBE0-D3(BJ)": 8.21, "r²SCAN-D4": 8.14, "B2GP-PLYP-D3(BJ)": 8.35, "CCSD(T)": 8.54}, "agreement": "They agree on its sign, and span 0.40 eV (5% of ωB97M-V's).", "of_which_eV": {"zero-point": -0.01, "spin–orbit": 0.0}}, "the_ion's_relaxation_from_the_neutral's_structure_in_ωB97M-V_eV": -0.21, "the_orbital_that_is_emptied_in_ωB97M-V": {"percent_on": {"C 2p": 99}, "rms_radius_Å": 1.6, "without_that_electron_it_is_a": "doublet"}}, "attachment": {"notes": ["At the neutral's structure, CpH⁻ isn't bound in these calculations, so no vertical affinity is given.", "No form of CpH⁻ was found that holds its electron and lies less than 1 eV above CpH, in ωB97X-D3(BJ) and without zero-point energy."]}, "breaking": {"a_threshold_is": "The least energy that an electron has to bring, for two parts at rest in their lowest forms. An ion can appear later than that, since no barrier or rate of breaking is calculated, and attachment happens only at the molecule's resonances, which aren't calculated either. A negative threshold means that the step gives out energy. To break a bond into neutrals or an ion pair, an electron usually has to excite the molecule first, which can take several eV more than the energy given. Only the breaks that are listed were calculated, and another, such as one within a ligand or the loss of H2 or HX, may need less.", "breaks": [{"parts": [{"species": "Cp", "name": "cyclopentadienyl radical", "spins": {"Cp": "doublet", "Cp⁺": "triplet", "Cp⁻": "singlet"}, "in_ωB97M-V_eV": {"adiabatic ionisation energy": 8.32, "adiabatic electron affinity": 1.78}}, {"species": "H", "name": "hydrogen atom", "spins": {"H": "doublet", "H⁺": "singlet", "H⁻": "singlet"}, "in_ωB97M-V_eV": {"adiabatic ionisation energy": 13.45, "adiabatic electron affinity": 0.76}}], "thresholds": [{"bond dissociation energy at 0 K": "CpH → Cp + H", "eV": {"ωB97M-V": 3.44, "PBE0-D3(BJ)": 3.32, "r²SCAN-D4": 3.25, "B2GP-PLYP-D3(BJ)": 3.41, "CCSD(T)": 3.48}, "agreement": "They agree on its sign, and span 0.23 eV (7% of ωB97M-V's).", "of_which_eV": {"zero-point": -0.41, "spin–orbit": 0.0}}, {"dissociative ionisation": "e⁻ + CpH → Cp⁺ + H + 2 e⁻", "eV": {"ωB97M-V": 11.75, "PBE0-D3(BJ)": 11.56, "r²SCAN-D4": 11.45, "B2GP-PLYP-D3(BJ)": 11.59, "CCSD(T)": 11.88}, "agreement": "They agree on its sign, and span 0.43 eV (4% of ωB97M-V's).", "of_which_eV": {"zero-point": -0.33, "spin–orbit": 0.0}, "dissociation_energy_of_CpH⁺_into_these_in_ωB97M-V_eV": 3.46}, {"dissociative ionisation": "e⁻ + CpH → Cp + H⁺ + 2 e⁻", "eV": {"ωB97M-V": 16.89, "PBE0-D3(BJ)": 16.95, "r²SCAN-D4": 16.86, "B2GP-PLYP-D3(BJ)": 16.98, "CCSD(T)": 17.09}, "agreement": "They agree on its sign, and span 0.23 eV (1% of ωB97M-V's).", "of_which_eV": {"zero-point": -0.41, "spin–orbit": 0.0}, "dissociation_energy_of_CpH⁺_into_these_in_ωB97M-V_eV": 8.6}, {"dissociative attachment": "e⁻ + CpH → Cp⁻ + H", "eV": {"ωB97M-V": 1.65, "PBE0-D3(BJ)": 1.58, "r²SCAN-D4": 1.57, "B2GP-PLYP-D3(BJ)": 1.57, "CCSD(T)": 1.67}, "agreement": "They agree on its sign, and span 0.10 eV (6% of ωB97M-V's).", "of_which_eV": {"zero-point": -0.41, "spin–orbit": 0.0}}, {"dissociative attachment": "e⁻ + CpH → Cp + H⁻", "eV": {"ωB97M-V": 2.67, "PBE0-D3(BJ)": 2.73, "r²SCAN-D4": 2.58, "B2GP-PLYP-D3(BJ)": 2.9, "CCSD(T)": 2.76}, "agreement": "They agree on its sign, and span 0.32 eV (12% of ωB97M-V's).", "of_which_eV": {"zero-point": -0.41, "spin–orbit": 0.0}}, {"ion pair": "e⁻ + CpH → Cp⁺ + H⁻ + e⁻", "eV": {"ωB97M-V": 10.99, "PBE0-D3(BJ)": 10.98, "r²SCAN-D4": 10.77, "B2GP-PLYP-D3(BJ)": 11.08, "CCSD(T)": 11.16}, "agreement": "They agree on its sign, and span 0.39 eV (4% of ωB97M-V's).", "of_which_eV": {"zero-point": -0.33, "spin–orbit": 0.0}}]}, {"parts": [{"species": "C5H5 (SMILES [C]1=CCC=C1)", "spins": {"C5H5 (SMILES [C]1=CCC=C1)": "doublet", "C5H5⁺ (from the SMILES [C]1=CCC=C1)": "singlet", "C5H5⁻ (from the SMILES [C]1=CCC=C1)": "singlet"}, "in_ωB97M-V_eV": {"adiabatic ionisation energy": 7.99, "adiabatic electron affinity": 1.15}}, {"species": "H", "name": "hydrogen atom", "spins": {"H": "doublet", "H⁺": "singlet", "H⁻": "singlet"}, "in_ωB97M-V_eV": {"adiabatic ionisation energy": 13.45, "adiabatic electron affinity": 0.76}}], "thresholds": [{"bond dissociation energy at 0 K": "CpH → C5H5 (SMILES [C]1=CCC=C1) + H", "eV": {"ωB97M-V": 4.96, "PBE0-D3(BJ)": 4.79, "r²SCAN-D4": 4.71, "B2GP-PLYP-D3(BJ)": 4.92, "CCSD(T)": 4.93}, "agreement": "They agree on its sign, and span 0.25 eV (5% of ωB97M-V's).", "of_which_eV": {"zero-point": -0.35, "spin–orbit": 0.0}}, {"dissociative ionisation": "e⁻ + CpH → C5H5⁺ (from the SMILES [C]1=CCC=C1) + H + 2 e⁻", "eV": {"ωB97M-V": 12.95, "PBE0-D3(BJ)": 12.98, "r²SCAN-D4": 12.95, "B2GP-PLYP-D3(BJ)": 12.98, "CCSD(T)": 13.08}, "agreement": "They agree on its sign, and span 0.13 eV (1% of ωB97M-V's).", "of_which_eV": {"zero-point": -0.38, "spin–orbit": 0.0}, "dissociation_energy_of_CpH⁺_into_these_in_ωB97M-V_eV": 4.66}, {"dissociative ionisation": "e⁻ + CpH → C5H5 (SMILES [C]1=CCC=C1) + H⁺ + 2 e⁻", "eV": {"ωB97M-V": 18.41, "PBE0-D3(BJ)": 18.43, "r²SCAN-D4": 18.31, "B2GP-PLYP-D3(BJ)": 18.49, "CCSD(T)": 18.53}, "agreement": "They agree on its sign, and span 0.22 eV (1% of ωB97M-V's).", "of_which_eV": {"zero-point": -0.35, "spin–orbit": 0.0}, "dissociation_energy_of_CpH⁺_into_these_in_ωB97M-V_eV": 10.12}, {"dissociative attachment": "e⁻ + CpH → C5H5⁻ (from the SMILES [C]1=CCC=C1) + H", "eV": {"ωB97M-V": 3.81, "PBE0-D3(BJ)": 3.85, "r²SCAN-D4": 3.8, "B2GP-PLYP-D3(BJ)": 3.82, "CCSD(T)": 3.78}, "agreement": "They agree on its sign, and span 0.07 eV (2% of ωB97M-V's).", "of_which_eV": {"zero-point": -0.4, "spin–orbit": 0.0}}, {"dissociative attachment": "e⁻ + CpH → C5H5 (SMILES [C]1=CCC=C1) + H⁻", "eV": {"ωB97M-V": 4.2, "PBE0-D3(BJ)": 4.21, "r²SCAN-D4": 4.03, "B2GP-PLYP-D3(BJ)": 4.41, "CCSD(T)": 4.21}, "agreement": "They agree on its sign, and span 0.38 eV (9% of ωB97M-V's).", "of_which_eV": {"zero-point": -0.35, "spin–orbit": 0.0}}, {"ion pair": "e⁻ + CpH → C5H5⁺ (from the SMILES [C]1=CCC=C1) + H⁻ + e⁻", "eV": {"ωB97M-V": 12.19, "PBE0-D3(BJ)": 12.39, "r²SCAN-D4": 12.27, "B2GP-PLYP-D3(BJ)": 12.47, "CCSD(T)": 12.35}, "agreement": "They agree on its sign, and span 0.28 eV (2% of ωB97M-V's).", "of_which_eV": {"zero-point": -0.38, "spin–orbit": 0.0}}]}], "notes": ["In ωB97M-V the lowest dissociative ionisation here is e⁻ + CpH → Cp⁺ + H + 2 e⁻, at 11.75 eV. It's the lowest in the other methods too.", "In ωB97M-V the lowest dissociative attachment here is e⁻ + CpH → Cp⁻ + H, at 1.65 eV. It's the lowest in the other methods too."]}, "structures": [{"species": "CpH", "spin": "singlet", "in_ωB97X-D3(BJ)": {"parts": [{"part": "CH", "count": 1, "distances_Å": {"C–H": 1.083}, "Hirshfeld_charge_e": -0.01}, {"part": "CH", "count": 1, "distances_Å": {"C–C": [1.34, 1.502], "C–H": 1.082}, "Hirshfeld_charge_e": -0.01}, {"part": "CH2", "count": 1, "distances_Å": {"C–H": [1.097, 1.097]}, "Hirshfeld_charge_e": 0.05}, {"part": "CH", "count": 1, "distances_Å": {"C–C": 1.502, "C–H": 1.082}, "Hirshfeld_charge_e": -0.01}, {"part": "CH", "count": 1, "distances_Å": {"C–C": [1.34, 1.472], "C–H": 1.083}, "Hirshfeld_charge_e": -0.01}], "zero_point_energy_eV": 2.546, "atoms_Å": "C 0.000 0.000 0.000; C -0.877 -1.004 0.137; C -2.265 -0.491 -0.121; C -2.037 0.962 -0.426; C -0.726 1.230 -0.354; H 1.074 -0.067 0.126; H -0.650 -2.031 0.392; H -2.744 -1.014 -0.958; H -2.920 -0.629 0.748; H -2.828 1.660 -0.665; H -0.260 2.193 -0.525"}}, {"species": "CpH⁺", "spin": "doublet", "⟨S²⟩_in_ωB97M-V": 0.77, "starts_relaxed": {"by the learned potential": 24, "by DFT": 2}, "in_ωB97X-D3(BJ)": {"parts": [{"part": "CH", "count": 1, "distances_Å": {"C–H": 1.083}, "Hirshfeld_charge_e": 0.16, "Hirshfeld_spin": 0.1}, {"part": "CH", "count": 1, "distances_Å": {"C–C": [1.394, 1.489], "C–H": 1.084}, "Hirshfeld_charge_e": 0.23, "Hirshfeld_spin": 0.38}, {"part": "CH2", "count": 1, "distances_Å": {"C–H": [1.098, 1.098]}, "Hirshfeld_charge_e": 0.2, "Hirshfeld_spin": 0.05}, {"part": "CH", "count": 1, "distances_Å": {"C–C": 1.489, "C–H": 1.084}, "Hirshfeld_charge_e": 0.23, "Hirshfeld_spin": 0.38}, {"part": "CH", "count": 1, "distances_Å": {"C–C": [1.394, 1.405], "C–H": 1.083}, "Hirshfeld_charge_e": 0.16, "Hirshfeld_spin": 0.1}], "zero_point_energy_eV": 2.536, "atoms_Å": "C 0.000 0.000 0.000; C -0.918 -1.040 0.138; C -2.297 -0.538 -0.120; C -2.051 0.900 -0.420; C -0.687 1.177 -0.339; H 1.071 -0.089 0.133; H -0.676 -2.065 0.393; H -2.783 -1.061 -0.953; H -2.959 -0.676 0.745; H -2.826 1.617 -0.665; H -0.234 2.145 -0.510"}}], "run_times": ["ωB97X-D3(BJ) relaxations of a neutral species, with its vibrations, and its single points in four functionals and with spin–orbit coupling, and its ions at that structure, its Hartree–Fock orbitals and its dipole in small fields, in PySCF, 4 runs (1 to 11 atoms): 6 to 921 s each on 4 vCPUs (AMD EPYC).", "CCSD(T) in a quadruple-zeta basis, in PySCF, 8 runs (10 to 11 atoms): 64 to 487 s each on 8 vCPUs (AMD EPYC, Intel Xeon).", "search over the ions' shapes, conformers and spins, with the learned potential OrbMol-v2, 3 runs (10 to 11 atoms): 28 to 46 s each on 4 vCPUs (AMD EPYC).", "ωB97X-D3(BJ) relaxations of a cation, with its vibrations, and its single points in four functionals and with spin–orbit coupling, in PySCF, 4 runs (1 to 11 atoms): 4 to 687 s each on 4 vCPUs (AMD EPYC).", "ωB97X-D3(BJ) relaxations of an anion, in PySCF (11 atoms): 81 s on 4 vCPUs (AMD EPYC).", "ωB97X-D3(BJ) relaxations of an anion, with its vibrations, and its single points in four functionals and with spin–orbit coupling, in PySCF, 3 runs (1 to 10 atoms): 4 to 441 s each on 4 vCPUs (AMD EPYC).", "CCSD(T) in a quadruple-zeta basis, in PySCF, 3 runs (1 atoms): 4 s each on 4 vCPUs (AMD EPYC).", "search over shapes, conformers and spins, with the learned potential OrbMol-v2 (10 atoms): 18 s on 4 vCPUs (AMD EPYC)."]}